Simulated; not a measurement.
{"formula": "Sr3Mn2HfO9", "space_group": "P-3m1", "property": "band gap and magnetic moments under pressure", "method": {"name": "r²SCAN+U (U = 1.7 eV on Mn), from cells of slightly less and more volume with the shape and atoms relaxed, at 0 K", "program": "dft", "known_error": "In our tests of r²SCAN on nine mostly stiff crystals without moments, the gap's dE/d ln V was on average 1.0 eV from the measured one and its dE/dP 7 meV per GPa, though a soft crystal's error per GPa can be many times that, and those tests say nothing of a magnet's slopes."}, "notes": ["The slopes leave out spin–orbit coupling, which can change them.", "The remaining notes are on the crystal's structure and ground state.", "In our tests on oxides, the gap in r²SCAN with a U missed measured ones by 0.5 eV on average, and was about as often too wide as too narrow.", "r²SCAN+U can choose the wrong magnetic order, or give one to a crystal that really has none."], "values": {"gap_slope_with_pressure_meV_per_GPa": 35.7, "gap_slope_with_log_volume_eV": -6.44, "least_direct_gap_slope_with_log_volume_eV": -6.82, "log_moment_slope_with_log_volume": 0.48, "hydrostatic_bulk_modulus_GPa": 180}, "structure": {"cell": {"a": 5.503, "c": 6.776}, "sites": [["Sr", "1a", 0, 0, 0], ["Sr", "2d", "1/3", "2/3", 0.317], ["Mn", "2d", "1/3", "2/3", 0.8386], ["Hf", "1b", 0, 0, 0.5], ["O", "3e", 0.5, 0, 0], ["O", "6i", 0.1735, 0.8265, 0.677]], "relaxed_in": "r²SCAN+U (U = 1.7 eV on Mn)", "starting_structure": "a calculated one from the Alexandria database"}, "ground_state": {"method": "r²SCAN+U", "program": "dft", "energy_above_hull_meV_per_atom": 15, "band_gap_eV": 2.0, "band_gap_with_spin_orbit_eV": 1.99, "magnetic_order": "antiferromagnetic"}, "notes_on_the_results": {"notes": ["With 2% less and more volume (steps of 0.02 in ln V), and the shape and atoms relaxed, in the same magnetic order, the pressure changes by +3.77 and −3.43 GPa, which is a bulk modulus of 180 GPa. Each 1% of volume changes a by 0.32% and c by 0.35%.", "The r²SCAN+U gap changes by +130 meV when squeezed and by −127 meV when stretched, so dE/d ln V is −6.44 eV and dE/dP is 35.7 meV per GPa.", "The least direct gap changes by +138 meV when squeezed and by −135 meV when stretched, so its dE/d ln V is −6.82 eV and its dE/dP is 37.8 meV per GPa.", "The integral of the spin density's size, which is 0.43 μB per atom, changes by −0.92% when squeezed and by +0.98% when stretched, so d ln m/d ln V is 0.48."]}, "run_times": {"this_property": ["r²SCAN+U relaxation in a fixed cell, 5 runs (15 atoms, 288 k-points, spin-polarised): from 15 s (1 step) to 33 s (5 steps) on 16 vCPUs (AMD EPYC), summing to 2.0 min.", "r²SCAN+U single point with band energies, 3 runs (15 atoms, 288 k-points, bands at 45 k-points, spin-polarised): 18 to 19 s each on 16 vCPUs (AMD EPYC), summing to 56 s.", "Together these used 48 vCPU-minutes."]}}